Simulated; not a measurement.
{"formula": "Cu2GeS3", "space_group": "Cc", "property": "point defect", "of": {"defect": "Al on Ge's site"}, "method": {"name": "HSE06 supercell at one k-point, with the atoms held where r²SCAN left them after a search in PBEsol, and corrected for its size", "program": "VASP 6.6.1, with our DFT code for the band gap and the permittivities, and pydefect 0.10.1 for the correction", "known_error": "Only two deep acceptors' levels were checked, which were 0.06 and 0.13 eV deeper than measured."}, "notes": ["Only the nearest neighbours are listed, so longer bonds may be left out.", "A shallow level's depth isn't the hybrid's own, since the model takes its mass and permittivity from the study in r²SCAN.", "The remaining notes are on the crystal's structure and ground state.", "r²SCAN puts Cu's and Ag's filled d levels too high, so such a compound's gap is typically 0.6 to 1.1 eV too narrow, and can close."], "caution": "Some of these results are doubtful; see the notes after them.", "values": {"host_band_gap_eV": 1.19, "stable_charges": [0, -1], "transition_levels": [{"charges": "0/-1", "above_valence_band_eV": 0.06, "below_conduction_band_eV": 1.14, "kind": "shallow acceptor"}]}, "structure": {"cell": {"a": 6.423, "b": 11.211, "c": 6.443, "beta": 109.05}, "sites": [["Cu", "4a", 0, 0.0848, 0], ["Cu", "4a", 0.0043, 0.2521, 0.4993], ["Ge", "4a", 0.02, 0.4126, 0.0186], ["S", "4a", 0.3796, 0.0824, 0.1328], ["S", "4a", 0.3807, 0.2471, 0.6259], ["S", "4a", 0.384, 0.4155, 0.1243]], "relaxed_in": "r²SCAN", "starting_structure": "a calculated one from the Materials Project"}, "ground_state": {"method": "r²SCAN", "program": "our DFT code", "energy_above_hull_meV_per_atom": 9, "magnetic_order": "none"}, "notes_on_the_results": {"notes": ["Charges from +1 to −1 were calculated, in a supercell of 48 atoms whose images lie 9.8 Å apart. There, at one mean-value k-point, away from Γ, VASP relaxed six defect structures with PBEsol, and then, with r²SCAN, the best at each charge that the defect held. A relaxation stops, often at its first step in the second functional, once it is predicted to gain under 4 meV more in the first or 8 meV in the second, and that gain is counted. One that runs out of steps may have up to 50 meV left. The size correction (after Kumagai and Oba) uses a static permittivity of 10.9 to 13.5 by axis, from our DFT code's perturbation theory with r²SCAN. That functional gives this crystal a direct gap of only 0.43 eV, so the permittivity is a rough one, from a coarse k-mesh that avoids the points of high symmetry.", "VASP then ran HSE06 on two of the defect's structures and on the perfect cell, with the atoms held. Those are the states that were stable in r²SCAN or might become so, and the hybrid hasn't tested any other charge. The valence-band top is the perfect cell's highest level, moved by r²SCAN's step from its k-point to the true top, and the gap of 1.2 eV is HSE06's by our DFT code.", "As the Fermi level rises through the gap, the defect's charge goes from 0 to −1. (0/−1) is shallow: no deeper state of its hole was found, and a hydrogen-like model with a calculated band mass of 0.59 free-electron masses binds it by roughly 0.055 eV. No positive state was found to be stable in the gap.", "Counting from the valence-band top, the study from r²SCAN's energies, in the same gap, has (0/−1) shallow, about 0.055 eV from the valence-band top by a hydrogen-like model.", "At a charge of −1, it has 4 S at 2.19 to 2.33 Å, where Ge had 4 S at 2.21 to 2.35 Å.", "In HSE06 some of the charge is in a band at a charge of 0, so that state is left out.", "These further numbers aren't settled. A state at a charge of 0 isn't counted, since some of the charge is in a band. If it is counted, then by HSE06's own states, at 0 and −1, (0/−1) lies 0.27 eV above the valence-band top. The energy of so spread a hole depends on the cell. At its one k-point, the perfect crystal's highest filled level lies 0.07 eV below the valence-band top, and the hole gains up to 0.15 eV by exchange with itself."]}, "run_times": {"this_property": ["Our DFT code, r²SCAN single point (12 atoms, 36 k-points): 11 s on 4 vCPUs (AMD EPYC).", "Our DFT code, HSE06 single point with band energies (12 atoms, 80 k-points, bands at 3 k-points): 2.4 min on 16 vCPUs (AMD EPYC).", "Our DFT code, r²SCAN single point with band energies (12 atoms, 100 k-points, bands at 4 k-points): 19 s on 4 vCPUs (AMD EPYC).", "Our DFT code, r²SCAN DFPT permittivity and Born charges with their ground state (12 atoms, 36 k-points): 2.9 min on 16 vCPUs (AMD EPYC).", "Our DFT code, r²SCAN DFPT Γ-point phonons with their ground state (12 atoms, 36 k-points): 16 min on 16 vCPUs (AMD EPYC).", "pydefect, finite-size charge corrections, 6 runs: 2 to 3 s each on 4 vCPUs (AMD EPYC), summing to 15 s.", "Its runs, timed or not, include those on the perfect crystal, and the semilocal search for the defect's structures."]}}